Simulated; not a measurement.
{"formula": "CaCo2(P2O7)2", "space_group": "P1", "property": "electric field gradients and quadrupole couplings", "method": {"name": "r²SCAN+U (U = 2.3 eV on Co)", "program": "dft", "known_error": "In our tests on 74 crystals, none a known magnet or with a U, 83 quadrupole couplings lay typically 10% from the measured ones, but small ones can be far off, and in four salts with nearly degenerate d orbitals Fe's Mössbauer splittings were mostly 1.6 to 3 times too large."}, "notes": ["The gradients are for atoms at rest. Vzz is the tensor's principal value of largest size. A coupling is the size of eQVzz/h, for the isotope's tabulated quadrupole moment Q (Stone, IAEA, INDC(NDS)-0833, 2021). A site's number counts its element's sites in the structure's order.", "The gradients are those of the magnetic state, whose order, uneven filling of the orbitals or slight distortion can give a site a gradient or an asymmetry that the structure's symmetry forbids. Where it makes a site's atoms differ, the largest is given. An NQR line leaves out the hyperfine field of that order, which would split it.", "The remaining notes are on the crystal's structure and ground state.", "In our tests on oxides, the gap in r²SCAN with a U missed measured ones by 0.5 eV on average, and was about as often too wide as too narrow.", "r²SCAN+U can choose the wrong magnetic order, or give one to a crystal that really has none."], "caution": "Some of these results are doubtful; see the notes after them.", "structure": {"cell": {"a": 6.343, "b": 6.25, "c": 6.965, "alpha": 65.37, "beta": 86.14, "gamma": 81.7}, "sites": [["Ca", "1a", 0.0619, -0.0719, 0.0887], ["Co", "1a", 0.217, 0.2032, 0.3992], ["Co", "1a", 0.516, 0.3559, 0.9697], ["P", "1a", 0.0019, 0.486, 0.9307], ["P", "1a", 0.2705, 0.6196, 0.5316], ["P", "1a", 0.4827, 0.9333, 0.824], ["P", "1a", 0.7379, 0.0659, 0.4154], ["O", "1a", 0.0748, 0.5933, 0.6907], ["O", "1a", 0.1985, 0.3164, 0.058], ["O", "1a", 0.2155, 0.52, 0.3764], ["O", "1a", 0.2652, 0.8855, 0.3949], ["O", "1a", 0.2708, 0.0621, 0.7134], ["O", "1a", 0.4702, 0.4988, 0.6566], ["O", "1a", 0.4617, 0.6731, 0.9603], ["O", "1a", 0.5372, 0.2279, 0.297], ["O", "1a", 0.5398, 0.0475, 0.9656], ["O", "1a", 0.662, 0.943, 0.6563], ["O", "1a", 0.8134, 0.8773, 0.341], ["O", "1a", 0.8373, 0.3243, 0.9463], ["O", "1a", 0.9136, 0.2076, 0.4192], ["O", "1a", 0.9303, 0.6832, -0.0064]], "relaxed_in": "r²SCAN+U (U = 2.3 eV on Co)", "starting_structure": "a calculated one from the Materials Project"}, "values": {"sites": {"Ca": {"Vzz_1e21_V_per_m2": -2.98, "asymmetry": 0.97, "isotope": "43Ca", "quadrupole_coupling_size_MHz": 2.94, "highest_NQR_line_MHz": 0.565}, "Co1": {"Vzz_1e21_V_per_m2": 16.7, "asymmetry": 0.48, "Vzz_axis": "at 38° to its shortest bond (to O)", "isotope": "59Co", "quadrupole_coupling_size_MHz": 170, "highest_NQR_line_MHz": 35.6}, "Co2": {"Vzz_1e21_V_per_m2": 17.5, "asymmetry": 0.15, "Vzz_axis": "towards a neighbouring O", "isotope": "59Co", "quadrupole_coupling_size_MHz": 177, "highest_NQR_line_MHz": 37.9}, "P1": {"Vzz_1e21_V_per_m2": 5.42, "asymmetry": 0.96}, "P2": {"Vzz_1e21_V_per_m2": 5.4, "asymmetry": 0.57}, "P3": {"Vzz_1e21_V_per_m2": 3.88, "asymmetry": 0.18}, "P4": {"Vzz_1e21_V_per_m2": 6.42, "asymmetry": 0.49}, "O1": {"Vzz_1e21_V_per_m2": 14.4, "asymmetry": 0.17, "isotope": "17O", "quadrupole_coupling_size_MHz": 8.92, "highest_NQR_line_MHz": 2.66}, "O2": {"Vzz_1e21_V_per_m2": 7.75, "asymmetry": 0.62, "isotope": "17O", "quadrupole_coupling_size_MHz": 4.8, "highest_NQR_line_MHz": 1.35}, "O3": {"Vzz_1e21_V_per_m2": 9.31, "asymmetry": 0.51, "isotope": "17O", "quadrupole_coupling_size_MHz": 5.76, "highest_NQR_line_MHz": 1.65}, "O4": {"Vzz_1e21_V_per_m2": 9.91, "asymmetry": 0.2, "isotope": "17O", "quadrupole_coupling_size_MHz": 6.14, "highest_NQR_line_MHz": 1.83}, "O5": {"Vzz_1e21_V_per_m2": 8.58, "asymmetry": 0.67, "isotope": "17O", "quadrupole_coupling_size_MHz": 5.31, "highest_NQR_line_MHz": 1.48}, "O6": {"Vzz_1e21_V_per_m2": 9.28, "asymmetry": 0.24, "isotope": "17O", "quadrupole_coupling_size_MHz": 5.75, "highest_NQR_line_MHz": 1.7}, "O7": {"Vzz_1e21_V_per_m2": 10.1, "asymmetry": 0.28, "isotope": "17O", "quadrupole_coupling_size_MHz": 6.23, "highest_NQR_line_MHz": 1.84}, "O8": {"Vzz_1e21_V_per_m2": 8.65, "asymmetry": 0.87, "isotope": "17O", "quadrupole_coupling_size_MHz": 5.35, "highest_NQR_line_MHz": 1.45}, "O9": {"Vzz_1e21_V_per_m2": 9.82, "asymmetry": 0.11, "isotope": "17O", "quadrupole_coupling_size_MHz": 6.08, "highest_NQR_line_MHz": 1.82}, "O10": {"Vzz_1e21_V_per_m2": 14.6, "asymmetry": 0.17, "isotope": "17O", "quadrupole_coupling_size_MHz": 9.05, "highest_NQR_line_MHz": 2.7}, "O11": {"Vzz_1e21_V_per_m2": 7.53, "asymmetry": 0.22, "isotope": "17O", "quadrupole_coupling_size_MHz": 4.66, "highest_NQR_line_MHz": 1.39}, "O12": {"Vzz_1e21_V_per_m2": 9.01, "asymmetry": 0.61, "isotope": "17O", "quadrupole_coupling_size_MHz": 5.58, "highest_NQR_line_MHz": 1.58}, "O13": {"Vzz_1e21_V_per_m2": 9.7, "asymmetry": 0.44, "isotope": "17O", "quadrupole_coupling_size_MHz": 6.0, "highest_NQR_line_MHz": 1.74}, "O14": {"Vzz_1e21_V_per_m2": 7.9, "asymmetry": 0.14, "isotope": "17O", "quadrupole_coupling_size_MHz": 4.89, "highest_NQR_line_MHz": 1.46}}}, "ground_state": {"method": "r²SCAN+U", "program": "dft", "energy_above_hull_meV_per_atom": 49, "magnetic_order": "antiferromagnetic"}, "notes_on_the_results": {"notes": ["By Löwdin's projections, Co1's d orbitals hold 6.82 electrons, and dxy + dx²−y² − (dxz + dyz)/2 − dz² is +0.64, with z along the axis of Vzz; Co2's d orbitals hold 6.78 electrons, and dxy + dx²−y² − (dxz + dyz)/2 − dz² is +0.71, with z along the axis of Vzz. These counts move charge from anions to cations, so they compare only between sites with like neighbours, and to about 0.03 electron. A positive imbalance makes Vzz more positive, but uneven p orbitals, which aren't counted, often outweigh it.", "Where the asymmetry is near 1, Vzz's sign and axis say little.", "The remaining notes are on the crystal's structure and ground state.", "The crystal's relaxation moved far from the starting structure.", "The electrons with a U may settle in several states, and this is the lowest that a search found in this cell.", "In r²SCAN+U, a start with all its Co switched from high to low spin relaxes to about 268 meV per switched Co above the ground state. A start with 1 of a cell's 2 Co atoms switched from high to low spin relaxes to about 268 meV per switched Co above the ground state, with its net moment held. Any remaining spins were started parallel, so each figure includes whatever that costs against their best order. The balance between spin states depends strongly on the U, so the real crystal may be in another."]}, "run_times": {"this_property": ["r²SCAN+U single point with electric field gradients (42 atoms, 90 k-points, spin-polarised): 2.3 min on 16 vCPUs (AMD EPYC).", "r²SCAN+U single point (42 atoms, 90 k-points, spin-polarised): 2.4 min on 16 vCPUs (AMD EPYC).", "Together these used 75 vCPU-minutes."]}}